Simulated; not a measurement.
{"material": "Pmmn Cu₃Al(001) on Fm-3m TiN(100)", "family": "joints between two conductors", "design": {"substrate": "TiN", "film": "Cu3Al", "fit": 1}, "method": "One abrupt interface between two stoichiometric slabs in vacuum, at 0 K, with the film strained to the substrate. Indices are on the axes of each space group's standard setting. Each crystal was relaxed beforehand in r²SCAN+rVV10 in VASP. The learned potential PET-MAD ranked its faces and endings, and with D3 chose the arrangement, and but for magnetic metals and some other magnets set the film's thinning and inner displacements and each slab's far face, which DFT holds as they are. r²SCAN+rVV10 in our DFT code (PAW, 480 eV, dipole correction) relaxed up to 6 Å on each side of the interface, and the same atoms of each slab alone, for up to three pairs of endings. The values are those of the pair with the highest work of separation less the cost of its two cuts, which is the potential's less what the bare slabs gain in DFT.", "check_against_measurements": {"summary": "The works were compared with published values for 30 pairs. The 6 pairs of solid elements, whose values rest on estimated surface energies, were 0.27 J/m² off (root mean square), but the 24 of a metal on a carbide, nitride or boride, mostly measured as liquid drops and then raised by 28% (the median by which the solid metals' calculated surface energies exceed their liquids' measured surface tensions), were 1.3 J/m² too high on average, and their differences hardly beat predicting none (1.15 against 1.26 J/m²). The work functions of 41 faces, nearly all of elements, were 0.31 eV off, and 0.11 eV too low on average. Works between other compounds, and the distance, are unchecked. About a fifth of the library was added after this comparison: most of its magnets, ordered alloys and semimetals, every crystal of over 24 atoms, and those with Pr, Nd or a noble gas.", "properties": {"work of separation": {"bar": "missed, with an error in a change of 1.18 J/m², against a bar of 0.45 and 1.44 for predicting no change", "least_change_taken_as_resolved": "1.45 J/m²"}, "contact potential": {"bar": "missed, with an error in a change of 0.41 eV, against a bar of 0.30 and 0.82 for predicting no change", "least_change_taken_as_resolved": "0.45 eV"}}}, "warnings": ["Nothing tests how far the two crystals would react in time, or whether this interface could be grown. Other faces, endings or oxygen contents can give very different values."], "substrate": {"formula": "TiN", "space_group": "Fm-3m", "lattice_lengths_A": [4.233, 4.233, 4.233], "face": "(100)", "cells_in_the_ending": 1, "outer_planes_before_relaxing": "TiN, TiN at 2.1 Å", "on_the_relaxed_bare_face": "each element's outermost atom lies at a depth of 0.0 Å for N and 0.2 Å for Ti", "bare_work_function_eV": 2.84}, "film": {"formula": "Cu3Al", "space_group": "Pmmn", "lattice_lengths_A": [4.175, 5.096, 4.498], "face": "(001)", "cells_in_the_ending": 1, "outer_planes_before_relaxing": "Cu₂, CuAl at 0.8 Å, CuAl at 2.3 Å", "on_the_relaxed_bare_face": "each element's outermost atom lies at a depth of 0.0 Å for Cu and 0.6 Å for Al", "note": "The lattice lengths are the unstrained crystal's, and the bare levels the strained film's.", "bare_work_function_eV": 4.78}, "fit": "3 cells of Cu₃Al(001) on 7 of TiN(100), with [1-10] along [01-3], in 62.7 Å² and 156 atoms; the film is strained by +1.6% and −3.3% in the plane and +1.0% along its normal", "values": {"work_of_separation_J_per_m2": 1.69, "shortest_distance_across_A": 2.06, "contact_potential_eV": 1.94}, "standard_errors": {}, "definitions": {"work_of_separation_J_per_m2": "The energy to part the interface into two relaxed slabs, with the film still strained.", "shortest_distance_across_A": "The shortest distance between an atom of the substrate and one of the film.", "contact_potential_eV": "The film's work function less the substrate's, on the bare faces that join."}, "search": ["the learned potential PET-MAD, with D3's dispersion, relaxed 32 placings of 2 pairs of endings, and has a work of separation of 2.03 J/m² for this one", "TiN ends, before relaxing and in one cell of its face, in TiN, TiN at 2.1 Å", "Cu₃Al ends, before relaxing and in one cell of its face, in Cu₂, CuAl at 0.8 Å, CuAl at 2.3 Å"], "other_endings": ["in the same DFT with Cu₃Al ending in CuAl, Cu₂ at 0.8 Å, Cu₂ at 2.2 Å, which ranks 0.12 J/m² behind: contact potential +1.61 eV and work of separation 1.58 J/m², with a bare work function of 4.45 eV for Cu₃Al and Al–N nearest across (its joined cell's furthest atom, of Cu, moved 0.92 Å)"], "bonding": "shortest distance across 2.06 Å (Cu–N, the film's atom first); contacts within 1.17 times their covalent radii and 0.7 Å of both atoms' shortest: Cu–N 8.0 per nm² at 2.06–2.21 Å, Cu–Ti 9.6 per nm² at 2.59–2.96 Å, Al–Ti 4.8 per nm² at 3.01–3.20 Å", "structure": {"cell_A": [[2.993, 5.986, 0.0], [-8.979, 2.993, 0.0], [0.0, 0.0, 38.4]], "symbols": "Ti N Ti N Ti N Ti N Ti N Ti N Ti N Ti N Ti N Ti N Ti N Ti N Ti N Ti N Ti N Ti N Ti N Ti N Ti N Ti N Ti N Ti N Ti N Ti N Ti N Ti N Ti N Ti N Ti N Ti N Ti N Ti N Ti N Ti N Ti N Ti N Ti N Ti N Ti N Ti N Ti N Ti N Cu Cu Cu Al Al Cu Cu Cu Cu Cu Cu Al Al Cu Cu Cu Cu Cu Cu Al Al Cu Cu Cu Cu Cu Cu Al Al Cu Cu Cu Cu Cu Cu Al Al Cu Cu Cu Cu Cu Cu Al Al Cu Cu Cu Cu Cu Cu Al Al Cu Cu Cu Cu Cu Cu Al Al Cu Cu Cu Cu Cu Cu Al Al Cu Cu Cu", "substrate_atoms": 84, "positions_from_the_learned_potential_A": [[-4.49, 4.49, 7.07], [-5.98, 2.99, 6.88], [-5.99, 2.99, 9.07], [-4.49, 4.49, 9.05], [-4.49, 4.49, 11.15], [-5.99, 2.99, 11.18], [-5.98, 2.99, 13.28], [-4.49, 4.49, 13.25], [-4.49, 4.48, 15.36], [-5.98, 2.99, 15.39], [-6.0, 2.99, 17.44], [-4.5, 4.47, 17.42], [-4.49, 7.48, 7.07], [-5.98, 5.99, 6.88], [-5.99, 5.98, 9.07], [-4.49, 7.48, 9.05], [-4.49, 7.48, 11.15], [-5.99, 5.98, 11.18], [-5.99, 5.99, 13.28], [-4.49, 7.48, 13.25], [-4.49, 7.48, 15.35], [-5.99, 5.99, 15.39], [-5.97, 5.99, 17.43], [-4.49, 7.48, 17.41], [-1.5, 4.49, 7.07], [-2.99, 2.99, 6.88], [-3.0, 2.99, 9.07], [-1.5, 4.49, 9.05], [-1.5, 4.49, 11.15], [-2.99, 2.99, 11.18], [-2.99, 2.99, 13.3], [-1.49, 4.49, 13.28], [-1.49, 4.48, 15.4], [-2.99, 2.98, 15.43], [-3.05, 2.98, 17.52], [-1.51, 4.47, 17.49], [-1.5, 7.48, 7.07], [-2.99, 5.99, 6.88], [-3.0, 5.98, 9.07], [-1.5, 7.48, 9.05], [-1.5, 7.48, 11.15], [-2.99, 5.98, 11.18], [-2.99, 5.98, 13.29], [-1.49, 7.48, 13.27], [-1.49, 7.46, 15.4], [-2.99, 5.98, 15.39], [-3.05, 5.93, 17.43], [-1.52, 7.45, 17.51], [-7.48, 4.49, 7.07], [-8.98, 2.99, 6.88], [2.99, 5.98, 9.07], [-7.48, 4.49, 9.05], [-7.48, 4.49, 11.15], [-5.99, 8.98, 11.18], [-0.01, 0.01, 13.29], [-7.48, 4.49, 13.25], [-7.49, 4.5, 15.36], [0.0, 0.01, 15.39], [-8.92, 3.05, 17.43], [-7.47, 4.51, 17.43], [1.5, 4.49, 7.07], [0.0, 2.99, 6.88], [-0.0, 2.99, 9.07], [1.5, 4.49, 9.05], [1.49, 4.49, 11.15], [-0.0, 2.99, 11.18], [-0.0, 3.0, 13.3], [1.5, 4.49, 13.27], [1.49, 4.51, 15.4], [0.0, 3.0, 15.43], [0.06, 3.01, 17.52], [1.52, 4.53, 17.5], [-1.5, 1.49, 7.07], [0.0, 5.99, 6.88], [-0.0, 5.98, 9.07], [-1.5, 1.49, 9.05], [-1.5, 1.5, 11.15], [-0.0, 5.98, 11.18], [-0.0, 5.99, 13.3], [-1.5, 1.5, 13.28], [-1.5, 1.51, 15.41], [-0.0, 5.99, 15.45], [-0.0, 5.99, 17.56], [-1.49, 1.52, 17.49], [-3.24, 1.24, 31.51], [-3.75, 3.75, 31.52], [-1.0, 0.5, 30.87], [-1.5, 2.99, 30.95], [-0.0, 5.99, 29.35], [-3.49, 2.49, 29.33], [-1.25, 1.76, 28.61], [-1.75, 4.23, 28.61], [-3.25, 1.25, 27.14], [-3.74, 3.74, 27.14], [-1.0, 0.5, 26.39], [-1.5, 2.99, 26.37], [-0.0, 5.99, 24.93], [-3.49, 2.5, 24.91], [-1.24, 1.75, 24.15], [-1.75, 4.24, 24.16], [-3.24, 1.27, 22.71], [-3.74, 3.76, 22.68], [-1.0, 0.52, 21.92], [-1.5, 3.0, 21.91], [-0.0, 5.99, 20.55], [-3.39, 2.66, 20.45], [-1.31, 1.6, 19.53], [-1.69, 4.38, 19.54], [-4.24, 6.23, 31.51], [-7.74, 2.75, 31.52], [-2.0, 5.49, 30.87], [-5.49, 2.0, 30.95], [-3.99, 4.99, 29.35], [-4.49, 7.48, 29.33], [-2.25, 6.74, 28.61], [-5.74, 3.24, 28.61], [-4.24, 6.24, 27.14], [-7.73, 2.74, 27.14], [-2.0, 5.49, 26.39], [-5.49, 2.0, 26.37], [-3.99, 4.99, 24.93], [-4.49, 7.48, 24.91], [-2.24, 6.72, 24.14], [-5.74, 3.22, 24.17], [-4.25, 6.24, 22.69], [-7.73, 2.74, 22.69], [-1.99, 5.47, 21.91], [-5.5, 1.92, 21.91], [-3.92, 5.18, 20.39], [-4.49, 7.48, 19.51], [-2.01, 6.98, 19.59], [-5.68, 3.33, 20.0], [0.75, 2.24, 31.51], [0.24, 4.75, 31.52], [-5.99, 4.49, 30.87], [-6.49, 6.98, 30.95], [-7.98, 3.99, 29.35], [0.5, 3.49, 29.33], [-6.24, 5.75, 28.61], [2.24, 5.23, 28.61], [0.74, 2.25, 27.14], [0.25, 4.74, 27.14], [-5.99, 4.49, 26.39], [-6.49, 6.99, 26.37], [-7.98, 3.99, 24.93], [0.5, 3.49, 24.91], [-6.24, 5.76, 24.17], [2.24, 5.26, 24.14], [0.74, 2.23, 22.68], [0.24, 4.73, 22.71], [-5.99, 4.49, 22.08], [-6.48, 7.06, 21.92], [-8.06, 3.8, 20.39], [0.39, 3.33, 20.45], [-6.3, 5.65, 20.0], [2.01, 4.99, 19.59]], "relaxed_positions_A": [[-4.49, 4.49, 7.07], [-5.98, 2.99, 6.88], [-5.99, 2.99, 9.07], [-4.49, 4.49, 9.05], [-4.49, 4.49, 11.15], [-5.99, 2.99, 11.18], [-5.98, 2.99, 13.28], [-4.49, 4.49, 13.25], [-4.49, 4.46, 15.35], [-5.99, 2.99, 15.4], [-6.0, 3.0, 17.45], [-4.5, 4.48, 17.43], [-4.49, 7.48, 7.07], [-5.98, 5.99, 6.88], [-5.99, 5.98, 9.07], [-4.49, 7.48, 9.05], [-4.49, 7.48, 11.15], [-5.99, 5.98, 11.18], [-5.99, 5.98, 13.28], [-4.49, 7.48, 13.25], [-4.49, 7.48, 15.36], [-5.99, 5.99, 15.4], [-5.97, 5.98, 17.45], [-4.49, 7.48, 17.4], [-1.5, 4.49, 7.07], [-2.99, 2.99, 6.88], [-3.0, 2.99, 9.07], [-1.5, 4.49, 9.05], [-1.5, 4.49, 11.15], [-2.99, 2.99, 11.18], [-2.99, 2.99, 13.29], [-1.5, 4.49, 13.27], [-1.49, 4.47, 15.4], [-3.0, 2.98, 15.44], [-3.05, 2.98, 17.55], [-1.5, 4.47, 17.5], [-1.5, 7.48, 7.07], [-2.99, 5.99, 6.88], [-3.0, 5.98, 9.07], [-1.5, 7.48, 9.05], [-1.5, 7.48, 11.15], [-2.99, 5.98, 11.18], [-2.99, 5.98, 13.28], [-1.5, 7.48, 13.27], [-1.48, 7.46, 15.39], [-2.99, 5.97, 15.4], [-3.04, 5.94, 17.44], [-1.52, 7.44, 17.49], [-7.48, 4.49, 7.07], [-8.98, 2.99, 6.88], [2.99, 5.98, 9.07], [-7.48, 4.49, 9.05], [-7.48, 4.49, 11.15], [-5.99, 8.98, 11.18], [-0.01, 0.0, 13.28], [-7.49, 4.49, 13.25], [-7.48, 4.51, 15.35], [-0.0, 0.01, 15.4], [-8.93, 3.04, 17.44], [-7.47, 4.5, 17.43], [1.5, 4.49, 7.07], [0.0, 2.99, 6.88], [-0.0, 2.99, 9.07], [1.5, 4.49, 9.05], [1.49, 4.49, 11.15], [-0.0, 2.99, 11.18], [-0.0, 3.0, 13.29], [1.49, 4.49, 13.27], [1.48, 4.51, 15.39], [-0.0, 3.0, 15.44], [0.05, 3.01, 17.55], [1.52, 4.53, 17.49], [-1.5, 1.49, 7.07], [0.0, 5.99, 6.88], [-0.0, 5.98, 9.07], [-1.5, 1.49, 9.05], [-1.5, 1.5, 11.15], [-0.0, 5.98, 11.18], [-0.0, 5.99, 13.29], [-1.5, 1.5, 13.27], [-1.5, 1.51, 15.4], [-0.0, 5.99, 15.45], [-0.0, 5.99, 17.59], [-1.49, 1.52, 17.5], [-3.24, 1.24, 31.63], [-3.75, 3.75, 31.63], [-1.0, 0.5, 30.99], [-1.5, 2.99, 31.07], [-0.0, 5.99, 29.46], [-3.49, 2.49, 29.45], [-1.25, 1.75, 28.73], [-1.75, 4.23, 28.73], [-3.25, 1.25, 27.26], [-3.74, 3.74, 27.26], [-1.0, 0.5, 26.51], [-1.5, 2.99, 26.49], [-0.0, 5.99, 25.05], [-3.49, 2.49, 25.03], [-1.24, 1.75, 24.24], [-1.75, 4.23, 24.24], [-3.24, 1.26, 22.79], [-3.74, 3.75, 22.76], [-1.0, 0.53, 21.98], [-1.5, 2.99, 21.97], [-0.0, 5.99, 20.6], [-3.39, 2.67, 20.47], [-1.31, 1.6, 19.55], [-1.68, 4.38, 19.55], [-4.24, 6.22, 31.63], [-7.75, 2.75, 31.63], [-2.0, 5.49, 30.99], [-5.49, 1.99, 31.07], [-3.99, 4.99, 29.46], [-4.49, 7.48, 29.45], [-2.25, 6.74, 28.73], [-5.74, 3.23, 28.73], [-4.24, 6.24, 27.26], [-7.73, 2.74, 27.26], [-2.0, 5.49, 26.51], [-5.49, 2.0, 26.49], [-3.99, 4.99, 25.05], [-4.49, 7.48, 25.03], [-2.24, 6.71, 24.21], [-5.73, 3.23, 24.23], [-4.25, 6.23, 22.79], [-7.72, 2.74, 22.79], [-2.0, 5.45, 21.98], [-5.51, 1.91, 21.94], [-3.93, 5.2, 20.42], [-4.49, 7.48, 19.46], [-2.02, 6.99, 19.6], [-5.68, 3.32, 20.0], [0.75, 2.23, 31.63], [0.24, 4.74, 31.63], [-5.99, 4.49, 30.99], [-6.49, 6.98, 31.07], [-7.98, 3.99, 29.46], [0.5, 3.49, 29.45], [-6.24, 5.74, 28.73], [2.24, 5.23, 28.73], [0.74, 2.25, 27.26], [0.25, 4.74, 27.26], [-5.99, 4.49, 26.51], [-6.49, 6.98, 26.49], [-7.98, 3.99, 25.05], [0.5, 3.49, 25.03], [-6.24, 5.75, 24.23], [2.24, 5.26, 24.21], [0.75, 2.24, 22.76], [0.24, 4.72, 22.79], [-5.99, 4.49, 22.1], [-6.46, 7.07, 21.94], [-8.05, 3.78, 20.42], [0.39, 3.32, 20.47], [-6.3, 5.65, 20.0], [2.01, 4.98, 19.6]], "largest_force_eV_per_A": 0.019}, "run_times": ["structure search with the learned potential PET-MAD and D3 (156 atoms): 253 s on 16 vCPUs (AMD EPYC).", "r²SCAN+rVV10 relaxation of a slab in our DFT code, 5 runs (72 to 156 atoms): 58 to 439 s each on 16 vCPUs (AMD EPYC, Intel Xeon).", "r²SCAN+rVV10 single point of a slab in our DFT code, 5 runs (72 to 156 atoms): 64 to 842 s each on 16 vCPUs (AMD EPYC, Intel Xeon)."]}